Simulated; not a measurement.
{"property": "core-level binding energies and their shifts (XPS)", "surface": "Ru(0001), with a quarter layer of O in hcp hollows (2×2)", "species": "AlEt3 (triethylaluminium), adsorbed whole. Its Al is bonded to 1 O of the surface; 3 of its H are each bonded to 1 Ru of the surface.", "structure_from": "r²SCAN+rVV10 in our DFT code relaxed it, after a search with a learned potential. It's the lowest structure found in which the adsorbate stays whole, and its reactions, which may lead lower, weren't searched for. In that functional it lies at -2.59 eV from the clean slab and the free adsorbate.", "series": ["Core levels after adsorption of compounds of Al on Ru(0001), with a quarter layer of O in hcp hollows (2×2), changing the ligands", "Core levels after adsorption of AlEt3 on metals with adsorbed O, changing the metal, with its usual cover of O", "Core levels after adsorption of AlEt3 on the metals, nitrides and oxides that meet in selective deposition, changing the surface", "Core levels after adsorption of AlEt3 on Ru(0001), changing how the surface is ended"], "slab": "The slab was cut from the bulk crystal, with 4 atomic layers. The lowest 2 are held at the bulk's places. Here its cell has 64 Ru, 4 O, Al, 6 C and 15 H in all, on 1.01 nm², which makes 0.99 of the added species per nm².", "definition": "A binding energy is the energy that takes one electron out of that atom's core shell, with the other electrons relaxed and the nuclei held, as in the main line of an X-ray photoelectron spectrum (XPS). It counts from the Fermi level. For a shift from a gas, the clean face's work function is added. A shift is this line less the other, so that a positive one is a higher binding energy. Its initial-state part is the change in the depth of the shell's Kohn–Sham level without a hole, and its final-state part is the rest, which is negative where the hole is better screened. Satellites, multiplets and vibrations are left out.", "method": "Plane-wave PAW DFT in VASP 6.6.1, in r²SCAN, RPBE and PBEsol, all on that one structure, with a cutoff of 450 eV, real-space projectors, Gaussian smearing of 0.15 eV, a shifted 3×3 mesh, and the Coulomb kernel cut off across the vacuum. The PAW files are Ru, O, Al_GW, C and H. Each energy is the difference of two self-consistent total energies, with and without the hole (ΔSCF). The hole is spherical and has no spin, and the rest of the core is frozen. The runs have no spin. The electron goes to the Fermi level. Our own classical correction, for a charge and its mirror image with the calculated dipole, takes out the repulsion of the hole's periodic images. Charges are Bader's, from critic2, and count the hole's own. They're only a rough guide to a shift, since a hole makes its atom's basin swell, and the border between two atoms of one element moves easily. So a species' gain of Bader electrons overstates what the hole draws from the slab, most of all where its atom is bonded to the surface. A bond here is a distance within about 0.4 Å of the sum of two covalent radii.", "scale": "The calculation gives only differences, so each functional is made to match one measured line of each element, which no shift depends on: Al 2p3/2 at 72.7 eV from the Fermi level in aluminium (as given by Preobrajenski et al., 2021); C 1s at 290.84 eV in CH4 gas (as given by Wang and Chong, 2025); O 1s at 539.9 eV in H2O gas (as given by Ozaki et al., 2016); Ru 3d5/2 at 280 eV from the Fermi level in ruthenium (as given by the X-Ray Data Booklet).", "known_errors": "Our lab check was on faces of metals, clean and with atoms or small molecules. r²SCAN missed 19 measured shifts of the substrate's own top atoms by 0.07 eV on average, or 20% of their mean size (RPBE by 0.06 eV and PBEsol by 0.06 eV), and by 0.1 at most, and had the right sign in 15 of the 15 of 0.2 eV or more. It missed 34 binding energies by 0.20 eV on average, or 0.05% (RPBE by 0.26 eV and PBEsol by 0.27 eV), and by 0.7 at most. In a change of those from one species or surface to another it missed by 0.29 eV, or 23% of the changes' mean size. That met our own marks. It had no case like this one, with such a species on this sort of substrate, so these values' errors may be larger. The scale of Al is set in a metallic crystal, and carries over to other materials less well. On such scales r²SCAN's binding energies of gases were off from measurements by -0.1 to +0.1 eV for Sn, -1.2 to -0.3 eV for Ti, -1.1 to -0.3 eV for Cr, +0.3 to +0.4 eV for Fe and +0.2 to +0.9 eV for Co (at most 0.3%), and no other element was tested. A distance between such a line and another element's has that error too, and shifts between like compounds should be surer. On the molecules by which we chose the PAW files, r²SCAN's shifts differed on average from those of all-electron PySCF, whose whole core relaxes, by 0.15 eV for Al (6%; 6 molecules; 0.09 eV in the final-state part alone), 0.05 eV for C (1%; 10 molecules; 0.03 eV in the final-state part alone), 0.03 eV for O (2%; 8 molecules; 0.05 eV in the final-state part alone) and 0.34 eV for Ru (5%; 3 molecules; 0.07 eV in the final-state part alone). In tests on Al, Cu or Ru, a line moved by 0.02 eV on average and 0.07 at most with the holes twice as far apart, at the same coverage (6 holes, in PBEsol); by 0.01 eV on average and 0.02 at most with a finer k-mesh (6 holes, in PBEsol); by 0.04 eV on average and 0.14 at most with a cutoff of 600 eV and exact projectors (6 holes, in r²SCAN). At the top of a tall species the holes' distance moved one by 0.11 eV. No thicker slab of a metal was tested. No shift of a surface species from a free molecule was checked against measurements, and such a one also has the error of the face's vacuum level. The lines are for this coverage, and include the field of the species in the other cells. In three PBEsol tests outside metals, a quarter of the coverage moved a line by 0.14 to 0.37 eV, or 14 to 27% of the species' change to the vacuum level. A line also depends on its structure: bonds 0.02 Å shorter moved one molecule's Hf 4f by 0.22 eV.", "substrate": {"about": "Its own lines are of a hole in a supercell of 96 atoms of the bulk crystal, at the slab's calculated lattice. The scales' crystals have lattices of their own, so even a pure metal's line can differ a little from the one that sets its scale.", "binding_energy_eV": {"Ru 3d5/2": {"r²SCAN": 279.99, "RPBE": 280.0, "PBEsol": 279.99}}, "clean_face's_work_function_eV": {"r²SCAN": 5.21, "RPBE": 5.02, "PBEsol": 5.3}, "work_function_with_the_species_in_r²SCAN_eV": 4.68}, "lines": [{"line": "Al 2p3/2", "atom": "Al1", "which_is": "Al in AlEt3, bonded to 3 C, and to O of the surface", "atoms_like_it_with_itself": 1, "bond_lengths_ang": {"C": [2.0, 2.0, 2.0], "surface O": [1.87]}, "height_over_the_clean_face's_outermost_heavy_atom_ang": 1.9, "binding_energy_eV": {"r²SCAN": 71.8, "RPBE": 71.87, "PBEsol": 71.76}, "shifts": [{"from": "free AlEt3's Al bonded to 3 C", "eV": {"r²SCAN": -1.89, "RPBE": -1.95, "PBEsol": -1.81}, "initial-state_part_in_r²SCAN_eV": 0.16, "final-state_part_in_r²SCAN_eV": -2.05}], "in_r²SCAN": {"bader_charge_without_and_with_the_hole_e": [2.3, 2.4], "species'_gain_of_bader_electrons_with_the_hole": 0.44, "correction_for_the_hole's_images_already_included_eV": -0.07}}, {"line": "C 1s", "atom": "C2", "which_is": "C in AlEt3, bonded to 2 H, C and Al", "atoms_like_it_with_itself": 3, "bond_lengths_ang": {"H": [1.1, 1.1], "C": [1.52], "Al": [2.0]}, "height_over_the_clean_face's_outermost_heavy_atom_ang": 2.3, "binding_energy_eV": {"r²SCAN": 282.84, "RPBE": 282.93, "PBEsol": 282.94}, "shifts": [{"from": "free AlEt3's C bonded to 2 H, C and Al", "eV": {"r²SCAN": -1.31, "RPBE": -1.38, "PBEsol": -1.23}, "initial-state_part_in_r²SCAN_eV": 0.55, "final-state_part_in_r²SCAN_eV": -1.86}], "in_r²SCAN": {"bader_charge_without_and_with_the_hole_e": [-0.59, -1.31], "species'_gain_of_bader_electrons_with_the_hole": 0.38, "correction_for_the_hole's_images_already_included_eV": -0.11}}, {"line": "C 1s", "atom": "C3", "which_is": "C in AlEt3, bonded to 3 H and C", "atoms_like_it_with_itself": 3, "bond_lengths_ang": {"H": [1.09, 1.09, 1.14], "C": [1.52]}, "height_over_the_clean_face's_outermost_heavy_atom_ang": 1.7, "binding_energy_eV": {"r²SCAN": 283.87, "RPBE": 283.88, "PBEsol": 283.83}, "shifts": [{"from": "free AlEt3's C bonded to 3 H and C", "eV": {"r²SCAN": -1.27, "RPBE": -1.4, "PBEsol": -1.23}, "initial-state_part_in_r²SCAN_eV": 1.4, "final-state_part_in_r²SCAN_eV": -2.67}], "in_r²SCAN": {"bader_charge_without_and_with_the_hole_e": [-0.04, -1.09], "species'_gain_of_bader_electrons_with_the_hole": 0.42, "correction_for_the_hole's_images_already_included_eV": -0.05}}, {"line": "O 1s", "atom": "O4", "which_is": "surface O bonded to 3 Ru, and to Al of the species", "atoms_like_it_with_itself": 1, "bond_lengths_ang": {"Ru": [2.06, 2.07, 2.07], "species Al": [1.87]}, "height_over_the_clean_face's_outermost_heavy_atom_ang": 0.1, "binding_energy_eV": {"r²SCAN": 530.66, "RPBE": 530.71, "PBEsol": 530.96}, "in_r²SCAN": {"bader_charge_without_and_with_the_hole_e": [-1.15, -0.8], "correction_for_the_hole's_images_already_included_eV": 0.0}}, {"line": "Ru 3d5/2", "atom": "Ru5", "which_is": "surface Ru bonded to H and 9 Ru", "atoms_like_it_with_itself": 3, "bond_lengths_ang": {"H": [1.97], "Ru": "2.57 to 2.71"}, "height_over_the_clean_face's_outermost_heavy_atom_ang": -1.2, "binding_energy_eV": {"r²SCAN": 279.58, "RPBE": 279.6, "PBEsol": 279.63}, "shifts": [{"from": "the substrate's own line", "eV": {"r²SCAN": -0.42, "RPBE": -0.4, "PBEsol": -0.36}, "initial-state_part_in_r²SCAN_eV": -0.39, "final-state_part_in_r²SCAN_eV": -0.03}], "in_r²SCAN": {"bader_charge_without_and_with_the_hole_e": [0.03, -0.26], "correction_for_the_hole's_images_already_included_eV": 0.0}}], "agreement_of_the_functionals": {"shifts_whose_sign_they_agree_on": 4, "shifts_whose_sign_they_disagree_on": 0, "their_mean_span": "0.13 eV, or 10% of the shifts' mean size"}, "clean_face's_top_atoms'_binding_energies_in_r²SCAN_eV": ["O bonded to 3 Ru, 0.0 Å deep: 530.12", "Ru bonded to O and 9 Ru, 1.1 Å deep: 280.10", "Ru bonded to 9 Ru, 1.2 Å deep: 279.49", "Ru bonded to 12 Ru, 3.2 Å deep: 280.20"], "structure": {"about": "In Å, with z along the outward normal. The atoms with lines are numbered, and the rest of the species and the slab's nearest atoms follow.", "cell_ang": [[10.788, 0.0, 0.0], [-5.394, 9.343, 0.0], [0.0, 0.0, 21.0]], "atoms": ["Al1 0.00 0.00 0.00", "C2 -1.96 0.17 0.37", "C3 -2.66 1.39 -0.20", "O4 0.00 0.00 -1.87", "Ru5 -2.69 1.55 -3.15", "C 0.12 -3.00 -0.20", "C 0.83 -1.78 0.38", "H 0.74 -3.89 -0.29", "H -0.79 -3.26 0.34", "H -0.30 -2.76 -1.23", "H 1.87 -1.75 0.02", "H 0.90 -1.91 1.47", "H -2.24 1.64 -1.23", "H -3.74 1.31 -0.30", "H -2.42 2.31 0.34", "H -2.11 0.17 1.46", "H -2.45 -0.74 0.00", "C 2.53 1.61 -0.20", "C 1.12 1.61 0.38", "H 3.21 0.95 0.34", "H 2.54 1.13 -1.23", "H 3.00 2.59 -0.29", "H 0.58 2.49 0.01", "H 1.20 1.74 1.47", "Ru 2.68 1.55 -3.15", "Ru 0.00 -3.10 -3.15", "Ru 1.44 -0.83 -3.10", "Ru 0.00 1.65 -3.11", "Ru -1.43 -0.83 -3.11", "Ru -1.32 2.35 -5.18", "Ru -2.70 -0.03 -5.18", "Ru -4.07 2.35 -5.17", "O -5.39 -0.01 -1.95", "O 2.70 4.67 -1.95", "O -2.69 4.67 -1.95", "Ru -1.26 3.85 -3.09", "Ru -3.97 -0.83 -3.08", "Ru -5.40 1.64 -3.09", "Ru -4.12 3.85 -3.09", "Ru 3.97 -0.83 -3.09", "Ru -2.71 -3.03 -3.09", "Ru -6.66 3.85 -3.08", "Ru 0.01 0.00 -5.23", "Ru 2.70 -3.03 -3.09", "Ru 1.27 3.86 -3.08"]}, "run_times": ["the ground state of a slab in VASP, in PBEsol and then RPBE and then r²SCAN (90 atoms): 1,582 s on 16 vCPUs (Intel Xeon).", "a core hole of a slab in VASP, in PBEsol and then RPBE and then r²SCAN, 5 runs (90 atoms): 1,338 to 1,981 s each on 16 vCPUs (AMD EPYC, Intel Xeon)."]}